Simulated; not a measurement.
{"title": "The residual resistivity of NiAl (CsCl type) with Pt on sites of Ni, 25.0 for each 100 of all its sites, which is 50% of its Ni sites", "composition, at.%": {"Ni": 25.0, "Al": 50.0, "Pt": 25.0}, "the perfect crystal": "NiAl (CsCl type), Pm-3m (221)", "series": ["The residual resistivity of NiAl (CsCl type) with Pt on sites of Ni", "The residual resistivity of NiAl (CsCl type) with defects, about 25 for each 100 of all the crystal's sites", "The residual resistivity of aluminides with Pt on sites of the other element, about 25 for each 100 of all the crystal's sites"], "method": "The Kubo–Greenwood formula, summed by our own script on the levels and velocities of plane-wave PAW DFT in VASP 6.6.1, in r²SCAN, PBEsol and LDA, all on structures that PBEsol relaxed at 400 eV on 2×2×2 k-points. Each method has one self-consistent run on each cell, on 8 other inequivalent k-points, at 400 eV, with a Gaussian smearing of 0.1 eV and the PBE PAW datasets Al, Ni and Pt. These cells have no spin, since PBEsol, begun with parallel moments, had kept none over 0.15 μB by the end of its relaxation, though its iterations can lose weak ones. A periodic cell conducts perfectly by itself, so each one's conductivity, as a mean over directions, was summed with an added scattering rate η of 0.1 to 0.5 eV (a Lorentzian's half width), and fitted to 1/(ρ + aη) + cη. The result is the cells' mean ρ, and the extrapolation is our own. The atoms are at rest, so it leaves out phonons, as well as grain boundaries, surfaces, spin–orbit coupling and localisation beyond the cell.", "structures found by": "Three supercells of different shapes each had 106 Ni and 106 Al sites. In each, 53 random Ni atoms were replaced by Pt. Each cell was shaken and relaxed on the learned potential PET-MAD, and PBEsol then relaxed its atoms and its cell. The disorder is frozen in, and wasn't annealed. We didn't calculate whether the crystal would hold so much, or would hold it in this form, so a real film may instead have other defects, clusters or a second phase.", "our tests": "We compared about 680 of our results with about 3 defects for each 100 sites, in PBEsol, with the dilute limit by another method and program, which they needn't match exactly. In hosts with ample carriers, about 530 defects with no spin gave a median of 0.99 times that limit, with four fifths between 0.78 and 1.22 times, and all between 0.3 and 2.5. Another 70 weak scatterers, whose limit is under 5 µΩ·cm, gave 0.8 to 2.3 times, and 34 that were run with spin 0.2 to 1.9. In semimetals and other hosts with few carriers, 46 gave 0.1 to 3.3 times. That leaves out the cases that we call unresolved and ten whose guests lay in another place, and no larger amount was compared. The functionals share these errors, so their spread is no bound on them.", "lab check": "This method narrowly passed its lab check on crystals. r²SCAN (or PBEsol, for three with moments) was off by a factor of 1.32 on average, where our limit for passing is 1.35, against the measured residual resistivities of 21 crystals with 2 to 26% of vacancies or solutes. It gave 0.6 to 1.3 times the measured value, but 3.5 times for one nitride whose perfect crystal is unstable. It put in the right order all ten pairs that differ only in amount, and whose measured values differ by over 20%. None had interstitials or exchanged atoms, and none was of NiAl, TiN, Ru, Mo, Rh or Ir.", "doubts": ["Spin–orbit coupling, which these values lack, raised the resistivity of a lone defect of their sort by 26% in our other runs."], "results": {"r²SCAN": {"the residual resistivity, in µΩ·cm": 12.1, "the same from each cell alone, µΩ·cm": [12.9, 11.0, 12.5], "the same from η of 0.2 to 0.6 eV, µΩ·cm": 13.7, "the same for the perfect crystal, which should give zero, µΩ·cm": 0.3, "states at the Fermi level, per eV and atom": 0.34, "the perfect crystal's states there": 0.38}, "PBEsol": {"the residual resistivity, in µΩ·cm": 11.9, "the same from each cell alone, µΩ·cm": [12.4, 10.7, 12.6], "the same from η of 0.2 to 0.6 eV, µΩ·cm": 13.4, "the same for the perfect crystal, which should give zero, µΩ·cm": 0.3, "states at the Fermi level, per eV and atom": 0.36, "the perfect crystal's states there": 0.39}, "LDA": {"the residual resistivity, in µΩ·cm": 11.8, "the same from each cell alone, µΩ·cm": [12.2, 10.7, 12.6], "the same from η of 0.2 to 0.6 eV, µΩ·cm": 13.4, "the same for the perfect crystal, which should give zero, µΩ·cm": 0.3, "states at the Fermi level, per eV and atom": 0.35, "the perfect crystal's states there": 0.39}}, "the methods' range, as % of their mean": 3, "the resistivity over the number of defects for each 100 of all the sites, µΩ·cm": {"r²SCAN": 0.48, "PBEsol": 0.48, "LDA": 0.47}, "each element's rough share of the states at the Fermi level within the atoms' spheres, in r²SCAN, %": {"Ni": 53, "Al": 10, "Pt": 38}, "the relaxed cells, in PBEsol": {"density, g/cm³": 9.75, "the perfect crystal's density, g/cm³": 6.1, "swelling over the perfect crystal with as many sites, % by volume (unsure by 0.5 points or more)": 12.3, "the largest principal strain of any cell against the perfect crystal, at equal volumes, % (unsure by up to 2 points)": 0.9, "rms move of the atoms from their sites, Å": 0.11, "shortest and typical distance from an atom of the first element to the nearest of the second, Å": {"Ni–Ni": [2.83, 2.92], "Ni–Pt": [2.81, 2.9], "Ni–Al": [2.41, 2.49], "Pt–Pt": [2.86, 2.95], "Pt–Al": [2.5, 2.56], "Al–Al": [2.67, 2.83]}}, "the first cell": {"vectors, Å": [[0.004, -11.914, 5.901], [2.978, -5.954, -11.793], [14.926, 2.977, 2.958]], "atoms, Å": [["Al", 4.36, -10.34, -7.41], ["Al", 4.48, -16.28, -4.33], ["Al", 4.49, -13.46, -4.36], ["Al", 4.49, -13.5, -1.39], ["Al", 4.35, -10.32, -4.41], ["Al", 4.35, -10.35, -1.42], ["Al", 4.4, -10.34, 1.46], ["Al", 4.42, -10.25, 4.5], ["Al", 4.37, -7.46, -7.37], ["Al", 4.44, -7.43, -4.49], ["Al", 4.36, -7.47, -1.44], ["Al", 4.44, -7.39, 1.46], ["Al", 4.56, -7.43, 4.48], ["Al", 4.46, -4.44, -7.31], ["Al", 4.55, -4.55, -4.54], ["Al", 4.44, -4.53, -1.43], ["Al", 4.39, -4.45, 1.42], ["Al", 7.56, -10.44, -7.32], ["Al", 4.5, -13.46, 1.4], ["Al", 4.4, -1.57, -1.41], ["Al", 4.4, -1.59, 1.49], ["Al", 7.35, -16.26, -4.42], ["Al", 7.41, -13.42, -4.46], ["Al", 7.36, -13.33, -1.35], ["Al", 7.57, -10.37, -4.42], ["Al", 7.5, -10.47, -1.4], ["Al", 7.42, -10.48, 1.49], ["Al", 7.37, -10.35, 4.43], ["Al", 7.48, -7.49, -7.41], ["Al", 7.52, -7.45, -4.37], ["Al", 7.56, -7.42, -1.59], ["Al", 7.42, -7.46, 1.58], ["Al", 7.35, -7.42, 4.45], ["Al", 10.46, -13.32, -4.47], ["Al", 7.35, -4.47, -7.35], ["Al", 7.44, -4.58, -4.38], ["Al", 7.55, -4.56, -1.6], ["Al", 7.49, -4.57, 1.52], ["Al", 10.41, -10.54, -7.3], ["Al", 7.43, -13.32, 1.45], ["Al", 7.49, -1.44, -1.52], ["Al", 7.43, -1.41, 1.49], ["Al", 10.4, -7.45, -7.42], ["Al", 10.37, -16.35, -4.41], ["Al", 10.52, -13.33, -1.38], ["Al", 10.46, -10.49, -4.46], ["Al", 10.55, -10.49, -1.42], ["Al", 10.61, -10.4, 1.43], ["Al", 10.64, -10.34, 4.47], ["Al", 10.37, -7.54, -4.39], ["Al", 10.51, -7.49, -1.49], ["Al", 10.66, -7.48, 1.5], ["Al", 10.63, -7.45, 4.47], ["Al", 13.51, -13.3, -4.45], ["Al", 10.4, -4.46, -7.41], ["Al", 10.43, -4.39, -4.37], ["Al", 10.47, -4.43, -1.54], ["Al", 10.61, -4.51, 1.5], ["Al", 10.58, -4.51, 4.47], ["Al", 10.51, -1.52, -4.45], ["Al", 10.54, -1.58, -1.5], ["Al", 10.58, -1.52, 1.43], ["Al", 13.55, -7.46, -7.32], ["Al", 10.58, 1.55, 1.42], ["Al", 13.44, -13.31, -1.45], ["Al", 13.52, -10.53, -4.41], ["Al", 13.49, -10.55, -1.47], ["Al", 13.42, -10.42, 1.39], ["Al", 13.47, -10.4, 4.54], ["Al", 13.57, -7.46, -4.41], ["Al", 13.46, -7.43, -1.5], ["Al", 13.33, -7.41, 1.47], ["Al", 13.43, -7.44, 4.5], ["Al", 13.48, -7.38, 7.27], ["Al", 13.46, -4.43, -7.32], ["Al", 13.41, -4.45, -4.45], ["Al", 13.36, -4.42, -1.45], ["Al", 13.34, -4.38, 1.47], ["Al", 13.38, -4.39, 4.49], ["Al", 16.33, -10.4, -4.46], ["Al", 13.34, -1.54, -4.51], ["Al", 13.4, -1.58, -1.37], ["Al", 13.41, -1.61, 1.39], ["Al", 13.4, -1.58, 4.53], ["Al", 13.48, 1.48, 1.35], ["Al", 16.49, -4.51, -7.26], ["Al", 16.47, -13.31, -1.36], ["Al", 16.31, -10.51, -1.43], ["Al", 16.43, -10.56, 1.47], ["Al", 1.4, -13.49, 1.51], ["Al", 16.33, -7.39, -4.44], ["Al", 16.36, -7.33, -1.54], ["Al", 1.53, -10.3, -1.45], ["Al", 1.42, -10.34, 1.51], ["Al", 1.43, -10.36, 4.39], ["Al", 16.5, -4.54, -4.42], ["Al", 16.45, -4.5, -1.55], ["Al", 1.49, -7.37, -1.42], ["Al", 1.4, -7.31, 1.47], ["Al", 4.4, -13.34, -7.39], ["Al", 16.56, -1.48, -4.44], ["Al", 1.47, -4.51, -4.45], ["Al", 1.43, -4.55, -1.46], ["Al", 1.45, -4.49, 1.48], ["Al", 1.4, -1.59, -1.51], ["Al", 4.44, -7.58, -10.25], ["Ni", 17.86, -8.93, -5.86], ["Ni", 3.03, -14.87, -2.9], ["Ni", 2.94, -9.01, -8.84], ["Ni", 2.95, -8.91, -5.9], ["Ni", 2.92, -8.89, -2.94], ["Ni", 2.87, -8.79, 0.06], ["Ni", 3.05, -5.93, -8.85], ["Ni", 2.97, -5.95, -5.94], ["Ni", 2.91, -5.93, 0.02], ["Ni", 2.97, -3.04, -5.83], ["Ni", 2.89, -3.08, -0.02], ["Ni", 5.88, -14.82, -5.92], ["Ni", 5.94, -14.83, -2.87], ["Ni", 5.86, -11.86, 0.03], ["Ni", 5.9, -8.97, -8.84], ["Ni", 5.92, -8.87, 2.95], ["Ni", 5.98, -8.86, 5.94], ["Ni", 5.99, -6.04, -5.88], ["Ni", 5.9, -6.05, -2.94], ["Ni", 5.91, -5.98, 2.92], ["Ni", 6.01, -3.01, -5.87], ["Ni", 8.95, -11.93, -5.85], ["Ni", 9.05, -11.87, 0.06], ["Ni", 9.01, -8.98, -5.87], ["Ni", 9.02, -8.99, -2.92], ["Ni", 8.81, -5.91, -8.89], ["Ni", 9.07, -5.97, -2.98], ["Ni", 8.94, -2.95, -2.98], ["Ni", 12.0, -11.94, -5.91], ["Ni", 11.98, -11.94, -3.01], ["Ni", 11.98, -11.9, 0.01], ["Ni", 12.03, -8.93, -0.04], ["Ni", 12.06, -8.95, 2.98], ["Ni", 12.03, -8.88, 5.93], ["Ni", 11.96, -5.96, -0.03], ["Ni", 12.02, -5.95, 3.01], ["Ni", 11.99, -5.95, 5.89], ["Ni", 11.88, -3.03, -5.9], ["Ni", 11.97, -2.95, -2.98], ["Ni", 11.88, -3.03, -0.04], ["Ni", 11.97, -2.99, 2.98], ["Ni", 12.0, -0.04, 0.0], ["Ni", 14.99, -11.94, -2.94], ["Ni", 14.9, -12.02, 0.07], ["Ni", 14.89, -8.97, -5.86], ["Ni", 14.92, -8.97, -2.92], ["Ni", 14.97, -8.91, 5.91], ["Ni", 14.95, -5.91, -5.88], ["Ni", 14.87, -5.9, -2.99], ["Ni", 14.9, -5.85, 5.89], ["Ni", 14.98, -3.0, 0.01], ["Ni", 14.83, -2.97, 2.96], ["Ni", 14.87, -0.11, -0.01], ["Pt", 2.99, -5.96, -11.74], ["Pt", 2.96, -14.83, -5.9], ["Pt", 2.88, -11.85, -5.92], ["Pt", 2.92, -11.95, -2.97], ["Pt", 2.94, -11.95, 0.03], ["Pt", 2.86, -11.96, 2.97], ["Pt", 2.95, -8.82, 2.95], ["Pt", 2.99, -5.99, -3.01], ["Pt", 3.0, -5.85, 3.01], ["Pt", 2.98, -3.05, -2.97], ["Pt", 2.88, -0.04, 0.0], ["Pt", 5.93, -11.87, -5.85], ["Pt", 5.91, -11.86, -2.89], ["Pt", 5.77, -11.83, 2.99], ["Pt", 5.98, -8.92, -5.95], ["Pt", 5.94, -8.92, -2.92], ["Pt", 5.97, -8.96, 0.04], ["Pt", 5.92, -6.0, -8.81], ["Pt", 6.0, -6.01, -0.05], ["Pt", 6.01, -3.01, -2.98], ["Pt", 6.06, -3.01, -0.04], ["Pt", 6.0, -3.06, 2.93], ["Pt", 5.86, 0.07, 0.06], ["Pt", 8.85, -14.85, -2.92], ["Pt", 8.99, -11.9, -2.9], ["Pt", 9.06, -11.93, 2.92], ["Pt", 9.0, -8.96, -0.01], ["Pt", 9.01, -8.99, 2.95], ["Pt", 8.95, -8.89, 5.91], ["Pt", 8.93, -6.0, -5.94], ["Pt", 9.06, -6.02, 0.03], ["Pt", 9.05, -6.03, 3.03], ["Pt", 8.9, -2.95, -5.87], ["Pt", 8.96, -3.0, -0.01], ["Pt", 9.07, -2.99, 2.94], ["Pt", 9.1, 0.05, -0.06], ["Pt", 11.96, -14.81, -2.9], ["Pt", 12.04, -11.9, 2.99], ["Pt", 11.96, -8.95, -5.9], ["Pt", 12.01, -9.05, -2.93], ["Pt", 11.96, -5.9, -8.89], ["Pt", 11.94, -5.95, -5.9], ["Pt", 11.95, -5.97, -2.97], ["Pt", 11.99, 0.0, 2.97], ["Pt", 15.04, -14.81, -2.98], ["Pt", 14.92, -12.01, 2.92], ["Pt", 14.93, -8.88, -0.01], ["Pt", 14.92, -8.92, 2.94], ["Pt", 14.9, -5.84, 0.0], ["Pt", 14.85, -5.87, 2.98], ["Pt", 14.99, -2.98, -5.89], ["Pt", 14.9, -3.04, -2.94], ["Pt", 14.87, -0.1, 2.95]]}, "run_times": ["relaxations with the learned potential PET-MAD, and not DFT, 4 runs (212 atoms): 32 to 1,314 s each on 4 vCPUs (AMD EPYC).", "PBEsol test for moments, in VASP, 4 runs (212 atoms): 1,324 to 4,634 s each on 32 vCPUs (AMD EPYC).", "PBEsol relaxation, in VASP, 5 runs (212 atoms): 535 to 5,564 s each on 32 vCPUs (AMD EPYC).", "r²SCAN single point with optical matrix elements, in VASP, 6 runs (212 atoms): 2,941 to 5,182 s each on 32 vCPUs (AMD EPYC, Intel Xeon).", "PBEsol single point with optical matrix elements, in VASP, 6 runs (212 atoms): 1,692 to 2,896 s each on 32 vCPUs (AMD EPYC).", "LDA single point with optical matrix elements, in VASP, 6 runs (212 atoms): 1,559 to 3,003 s each on 32 vCPUs (AMD EPYC, Intel Xeon)."]}